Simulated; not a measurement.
{"formula": "Ca2Ir2Sb", "space_group": "C2/c", "property": "Mössbauer parameters", "of": {"nucleus": "193Ir"}, "method": {"name": "r²SCAN", "program": "dft", "known_error": "These runs use's own PAW data, which differ from the ground state's."}, "notes": ["Spin–orbit coupling is left out, which can move the gradients at and beside Ir and Sb. In our tests it moved some heavy elements' by next to nothing, and Bi's in Bi₂Se₃ by over half."], "structure": {"cell": {"a": 9.922, "b": 5.708, "c": 7.969, "beta": 102.36}, "sites": [["Ca", "8f", 0.1472, 0.1429, 0.1474], ["Ir", "8f", 0.14, 0.3603, 0.4987], ["Sb", "4e", 0, 0.6273, 0.25]], "relaxed_in": "r²SCAN", "starting_structure": "a calculated one from the Alexandria database"}, "values": {"sites": {"Ir": {"isomer_shift_mm_per_s": 1.1, "quadrupole_splitting_mm_per_s": -3.69, "Vzz_1e21_V_per_m2": -22.3, "asymmetry": 0.67, "Vzz_axis": "towards a neighbouring Ir"}}}, "ground_state": {"method": "r²SCAN", "program": "dft", "energy_above_hull_meV_per_atom": 77, "magnetic_order": "none"}, "notes_on_the_results": {"notes": ["The parameters are for atoms at rest. Velocities are for the γ ray of 73 keV. The splitting has the sign of eQVzz, for the ground level's tabulated quadrupole moment Q of +751 mb (Stone, IAEA, INDC(NDS)-0833, 2021).", "By Löwdin's projections in the DFT code, Ir's d orbitals hold 8.24 electrons, and dxy + dx²−y² − (dxz + dyz)/2 − dz² is +0.27, with z along the axis of Vzz. These counts move charge from anions to cations, so they compare only between sites with like neighbours, and to about 0.03 electron. A positive imbalance makes Vzz more positive, but uneven p orbitals, which aren't counted, often outweigh it.", "The isomer shift is against Ir metal, from the density at the nucleus by a straight line that is fitted to the measured shifts of 7 sites. So few sites make the known error itself unsure, and five of them are complex ions, which we calculated in salts of our own choice."]}, "run_times": {"this_property": ["r²SCAN single point with electric field gradients (10 atoms, 1,920 k-points): 61 s on 16 vCPUs (Intel Xeon).", "r²SCAN single point with electric field gradients on a coarser k-mesh as a check (10 atoms, 847 k-points): 90 s on 4 vCPUs (Intel Xeon).", "r²SCAN single point (10 atoms, 405 k-points): 16 s on 16 vCPUs (AMD EPYC).", "Together these used 27 vCPU-minutes."]}}